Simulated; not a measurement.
{"formula": "BaPd4SnP2", "space_group": "P4/mmm", "property": "optical response and colour of a metal", "method": {"name": "r²SCAN", "program": "dft", "known_error": "In our tests on 21 metals, its reflectance near 633 nm missed the measured one by 4 percentage points in the median, but by 19 to 28 in copper, TiN and AuAl₂, and in an earlier test by 38 in VN."}, "notes": ["The spectrum is that of independent particles, without local fields or spin–orbit coupling. The free electrons' damping isn't calculated, but taken as 0.1 eV. The transitions between bands are smeared by 0.1 eV, and their lifetimes, which would smooth peaks and dips, are left out.", "A reflectance is a flat surface's at normal incidence, and the colour is that of its mirror reflection in daylight. They and ε are means over polarisations. The film is free-standing and has that mean ε, and the sunlight is AM1.5G. The sphere is far smaller than the wavelength, and a value for a range is a mean over photon energy.", "The lowest plasmon is taken as the first energy at which ε₁ rises through zero with an ε₂ under 2, or under 5 if that zero is sharp. The strongest peak of energy loss can lie far higher. Over 8 eV ε₁ often grazes zero, so the plasmon can be many eV wide, and another zero could have counted. Its energy hasn't been tested against measurement."], "values": {"unscreened_plasma_energy_of_free_electrons_eV": 4.39, "least_unscreened_plasma_energy_over_polarisations_eV": 2.93, "polarisation_of_plasmon_and_onset": "across c", "lowest_plasmon_eV": 12.38, "interband_onset_eV": null, "reflectance_percent": {"450 nm": 43, "550 nm": 53, "633 nm": 54, "650 nm": 54}, "permittivity_at_633_nm": {"ε1": -5.4, "ε2": 12}, "interband_ε2": {"0.5 eV": 20, "0.75 eV": 25, "1 eV": 23, "1.25 eV": 22, "1.5 eV": 27, "2 eV": 12, "3 eV": 7.6, "5 eV": 5.2}, "plasmonic_quality_−ε1/ε2_at_633_nm": 0.44, "colour_CIELAB": {"L*": 78, "a*": -3, "b*": 9, "C*": 9}, "sunlight_absorbed_by_an_opaque_piece_percent": 42, "daylight_through_a_10_nm_film_percent": 37, "width_of_hyperbolic_range_eV": 0.0, "absorption_of_a_small_sphere_in_water_um2_per_um3": {"400 to 700 nm": 27, "700 to 1350 nm": 6.4}, "mean_interband_ε2_from_800_to_2500_nm": 24}, "structure": {"cell": {"a": 4.108, "c": 9.715}, "sites": [["Ba", "1a", 0, 0, 0], ["Pd", "4i", 0, 0.5, 0.3147], ["Sn", "1b", 0, 0, 0.5], ["P", "2h", 0.5, 0.5, 0.1941]], "relaxed_in": "r²SCAN", "starting_structure": "a calculated one from the Alexandria database"}, "ground_state": {"method": "r²SCAN", "program": "dft", "energy_above_hull_meV_per_atom": 58, "magnetic_order": "none"}, "notes_on_the_results": {"notes": ["The free electrons' plasma energy is 4.39 eV (5.0 across c and 2.9 along c). The plasmon is given for light polarised across c, where the crystal conducts best. That polarisation's ε₁ first rises through zero at 3.65 eV, but with an ε₂ of 5.7 that is too damped to count as a plasmon. The lowest zero that is sharp, or has little loss, is the plasmon at 12.38 eV.", "Up to 8 eV, the mean ε₂ of the transitions between bands has local peaks of 29 at 1.4 eV and 7.0 at 5.4 eV. For light polarised across c, the ε₂ of the transitions between bands is already over 1 at 0.3 eV, the lowest energy that is looked at, so no onset is given. A clear window, in which it stays under 1 just above the plasmon, is looked for only where the plasmon lies under 5 eV.", "At 633 nm, by axis, ε is −0.79 + 11i across c and −15 + 16i along c. Depending on the polarisation, it reflects 45% across c and 72% along c, a contrast of 27 points.", "The absorption of a small sphere of it in water has no strong, clear peak between 0.5 and 5 eV. The sphere's plasmon needs ε₁ near −3.5 and a small ε₂.", "From 0.59 eV to 1.48 eV, ε₁ is negative for one polarisation and positive for another, and that is the widest of several such stretches. But to count as hyperbolic it has to be larger in size than ε₂ in both, and no such range is 0.05 eV wide. Within that stretch it comes nearest at 0.92 eV, where ε is −23 + 26i across c and 20 + 24i along c."]}, "run_times": {"this_property": ["r²SCAN single point with independent-particle optics (8 atoms, 384 k-points, 192-point k-mesh for the optics, 130 bands, k·p interpolation between the k-points): 87 s on 4 vCPUs (AMD EPYC)."]}}